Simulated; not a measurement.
{"formula": "Si3N4", "space_group": "P6_3/m", "property": "point defect", "of": {"defect": "Pd on Si's site"}, "method": {"name": "HSE06 supercell at one k-point, with the atoms relaxed from where r²SCAN left them after a search in PBEsol, and corrected for its size", "program": "VASP 6.6.1, with our DFT code for the band gap and the permittivities, and pydefect 0.10.1 for the correction", "known_error": "Twelve levels of V to Ni in five semiconductors, none an oxide or halide, lay 0.2 eV too near the valence band on average and up to 0.75; those tests had no relaxation in the hybrid and no 4d or 5d guest. This method failed a later check on impurities of many sorts, though it would have passed without the cases in Ge. It missed 11 of 52 measured levels, and we allowed at most a fifth. With each missed one put at a band edge, it was off by 17% of the gap on average, and a guess of mid-gap by 24%. That leaves out 54 more, which it hadn't settled or hadn't been run for. Of the 33 in hosts other than Ge it missed 2, and was off by 9%, against that guess's 24%."}, "notes": ["Where Pd has a partly filled d or f shell, its levels are less sure, since its starting structures and spins come from semilocal functionals, and a hybrid too can misplace such a shell.", "Each charge's spin was chosen at a k-point that splits degenerate levels, and in PBEsol unless another came close there, so a higher one may be the true one. Only the nearest neighbours are listed, so longer bonds may be left out.", "The remaining notes are on the crystal's structure and ground state.", "The gap in r²SCAN is typically 20 to 30% too narrow, by our tests."], "caution": "Some of these results are doubtful; see the notes after them.", "structure": {"cell": {"a": 7.606, "c": 2.906}, "sites": [["Si", "6h", 0.1755, 0.4061, 0.25], ["N", "2c", "1/3", "2/3", 0.25], ["N", "6h", 0.3303, 0.2991, 0.25]], "relaxed_in": "r²SCAN", "starting_structure": "a measured one from the Crystallography Open Database"}, "values": {"host_band_gap_eV": 5.77, "stable_charges": [1, 0, -1, -2, -3, -4], "transition_levels": [{"charges": "+1/0", "above_valence_band_eV": 0.38, "below_conduction_band_eV": 5.38}, {"charges": "0/-1", "above_valence_band_eV": 1.54, "below_conduction_band_eV": 4.23}, {"charges": "-1/-2", "above_valence_band_eV": 2.66, "below_conduction_band_eV": 3.11}, {"charges": "-2/-3", "above_valence_band_eV": 3.95, "below_conduction_band_eV": 1.81}, {"charges": "-3/-4", "above_valence_band_eV": 4.6, "below_conduction_band_eV": 1.17}], "capture_of_a_carrier": {"charge_before": -1, "captures": "electron", "zero_phonon_line_eV": 3.11, "relaxation_energy_eV": 0.96, "mean_phonon_energy_meV": 81, "huang_rhys_factor": null, "classical_barrier_to_nonradiative_capture_eV": 1.2, "emission_peak_if_radiative_eV": 2.15, "emission_width_at_300_K_eV": 0.69}}, "ground_state": {"method": "r²SCAN", "program": "our DFT code", "energy_above_hull_meV_per_atom": 0, "magnetic_order": "none"}, "notes_on_the_results": {"notes": ["Charges from +2 to −4 were calculated, in a supercell of 84 atoms whose images lie 9.6 Å apart. There, at one mean-value k-point, away from Γ, VASP relaxed 37 defect structures with PBEsol, and then, with r²SCAN, the best at each charge that the defect held. A relaxation stops, often at its first step in the second functional, once it is predicted to gain under 4 meV more in the first or 8 meV in the second, and that gain is counted. One that runs out of steps may have up to 50 meV left. The size correction (after Kumagai and Oba) uses a static permittivity of 7.7.", "VASP then relaxed the perfect cell and seven of the defect's structures in HSE06, on the same lattice. The perfect cell's atoms hardly moved. The valence-band top is the perfect cell's highest level, moved by r²SCAN's step from its k-point to the true top, and the gap of 5.8 eV is HSE06's by our DFT code.", "With r²SCAN, VASP also ran the states that are stable or nearly so in a larger supercell, of 168 atoms whose images lie 13.2 Å apart, but at a charge of +2, a filled level lies too near an empty one there to be sure that it holds its electrons. So they all keep the first cell's energies, of which that state's is less sure than usual.", "As the Fermi level rises through the gap, the defect's charge goes from +1 to 0, then −1, then −2, then −3, then −4. (+1/0) lies 0.38 eV above the valence-band top and 5.38 eV below the conduction-band bottom. (0/−1) lies 1.54 eV above the valence-band top and 4.23 eV below the conduction-band bottom. (−1/−2) lies 2.66 eV above the valence-band top and 3.11 eV below the conduction-band bottom. (−2/−3) lies 3.95 eV above the valence-band top and 1.81 eV below the conduction-band bottom. (−3/−4) lies 4.60 eV above the valence-band top and 1.17 eV below the conduction-band bottom.", "Counting from the valence-band top, the study from r²SCAN's energies, in the same gap, has (+1/0) at 0.75 eV; (0/−1) at 1.85 eV; (−1/−2) at 2.93 eV; (−2/−3) at 3.97 eV; (−3/−4) at 4.54 eV.", "At a charge of −2, with two unpaired electrons and 72% of the atoms' spin on one Pd, it has 4 N at 2.03 to 2.06 Å, where Si had 4 N at 1.73 Å. At a charge of −3, with one unpaired electron and 75% of the atoms' spin on one Pd, it has 4 N at 2.00 to 2.25 Å and 1 Si at 2.40 Å, where Si had 4 N at 1.73 Å, and lies 0.4 Å off the site, and one N atom has moved 0.9 Å away from the defect's site. At a charge of −1, with one unpaired electron and 61% of the atoms' spin on one Pd, it has 4 N at 1.93 to 2.10 Å, where Si had 4 N at 1.73 Å, and lies 0.4 Å off the site. At a charge of −4, it has 4 N at 2.03 to 2.46 Å and 1 Si at 2.29 Å, where Si had 4 N at 1.73 Å, and lies 0.7 Å off the site, and one N atom has moved 1.0 Å away from the defect's site. At a charge of 0, with two unpaired electrons and 50% of the atoms' spin on one Pd, it has 4 N at 1.88 to 2.05 Å, where Si had 4 N at 1.73 Å, and lies 0.3 Å off the site.", "The defect's own relaxation in HSE06 gained 0.07 eV at +2, 0.03 eV at +1, 0.02 eV at 0, 0.02 eV at −1, 0.01 eV at −2, 0.04 eV at −3 and 0.03 eV at −4.", "At a charge of −1 the defect can capture an electron from the conduction-band bottom, which frees 3.11 eV. The atoms then move, by 5.0 amu^½ Å in mass-weighted distance, and give 0.96 eV to phonons, so the emission peaks at 2.15 eV. Of that relaxation, 0.25 eV is the correction for the cell's size, mostly for the ions' polarisation beyond it. The motion and its forces are only those within the cell. By the forces that set off that motion, the phonons' mean energy is 81 meV, and so the Huang–Rhys factor is 12. That makes the band 0.66 eV wide at half its height in the cold, and 0.69 eV at 300 K. The two states' parabolas cross 1.2 eV up, which is the classical barrier to capture without light. Any error in HSE06's gap passes into these energies. Stiff modes rule the phonons' mean energy, and far softer ones the atoms' motion, so that Huang–Rhys factor can't be trusted. This isn't the light of a transition within Pd's own d or f shells, which wasn't calculated. In our one test, HSE06 put the emission of C in GaN 0.6 eV too low.", "In r²SCAN another spin lay about as low at a charge of 0 and −2. The hybrid may not have been run with that spin, so such a charge may be more stable than it seems here.", "HSE06 often makes so wide a gap too narrow, by a few tenths of an eV or, in the widest, by over 2 eV, so levels may lie further from one edge or both than is given, and one just inside the true gap may be missed.", "The functionals r²SCAN, HSE06 and DD-RSH-CAM agree that this defect can turn positive (a donor level) or negative (an acceptor level), and that it is stable at a charge of +1, 0, −1, −2, −3 and −4. A level counts here however deep it is, and needn't dope the crystal. Of the levels that can be compared, (−1/−2) differs most: r²SCAN, HSE06 and DD-RSH-CAM put it 51%, 46% and 42% of the way up their gaps, and differ by 9% of the gap. These results aren't independent: each hybrid starts from r²SCAN's structures and spins and tries no other charge, and r²SCAN takes HSE06's band edges.", "Across a series of dopants on Si's site in this crystal, r²SCAN, HSE06 and DD-RSH-CAM mostly agree on the trend of the levels that all three give as values. Among 17 dopants, 121 pairs of those levels have the same charges and lie at least 5% of the gap apart in some functional, and all three put 120 of these pairs in the same order. That leaves out any level that one of them doesn't settle, on which they may agree less. On whether a dopant can turn positive, negative, both or neither anywhere in the gap, they agree for 11 of the 12 whose stable charges all three give."]}, "run_times": {"this_property": ["Our DFT code, r²SCAN single point (14 atoms, 72 k-points): 5 s on 4 vCPUs (AMD EPYC).", "Our DFT code, HSE06 single point with band energies (14 atoms, 63 k-points, bands at 6 k-points): 34 s on 16 vCPUs (AMD EPYC).", "Our DFT code, r²SCAN single point with band energies (14 atoms, 160 k-points, bands at 4 k-points): 6 s on 4 vCPUs (AMD EPYC).", "Our DFT code, r²SCAN DFPT Γ-point phonons, permittivity and Born charges with their ground state (14 atoms, 72 k-points, further k-points of its own for the field's response): 18 s on 16 vCPUs (AMD EPYC).", "pydefect, finite-size charge corrections, 49 runs: 2 to 6 s each on 4 vCPUs (AMD EPYC), summing to 2.0 min.", "Its runs, timed or not, include those on the perfect crystal, and the semilocal search for the defect's structures."]}}